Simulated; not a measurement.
{"formula": "C12H12CdI2N2", "space_group": "C2/c", "property": "band gap", "method": {"name": "HSE06, without phonons or spin–orbit coupling, but for the values that name the coupling", "program": "dft", "known_error": "In our tests on 150 semiconductors to which it gave 1 to 4 eV, HSE06 missed the measured gap by 0.3 eV on average, and was up to about 1 eV too narrow in ionic ones."}, "notes": ["HSE06's band edges were sought on its k-mesh, at points where the ground state's bands lie at or near their edges, and where its own levels pointed to a narrower gap. So a place that symmetry doesn't fix is usually taken from those bands, and is only rough.", "The change that spin–orbit coupling makes to the gap is from HSE06 made self-consistent with it.", "In our tests on 16 gaps under 4 eV, HSE06 with the coupling was 0.2 eV narrower than measured on average, and it can be 1 eV narrower in an ionic crystal.", "Coordinates of k are in the reciprocal axes of the conventional cell."], "values": {"band_gap_eV": 3.23, "gap_type": "indirect", "valence_top_at": "near k = (0.08, 0.42, −0.23)", "conduction_bottom_at": "zone-boundary point k = (1, 0, 0)", "least_direct_gap_eV": 3.28, "least_direct_gap_at": "near k = (0.42, 0.25, 0.1)", "band_gap_with_spin_orbit_eV": 3.0, "least_direct_gap_with_spin_orbit_eV": 3.06}, "structure": {"cell": {"a": 18.161, "b": 10.051, "c": 7.791, "beta": 99.37}, "sites": [["N", "8f", 0.0624, 0.2339, 0.3724], ["H", "8f", 0.0446, 0.0986, 0.8456], ["H", "8f", 0.1431, 0.3389, 0.5318], ["H", "8f", 0.1561, 0.0866, 0.0674], ["H", "8f", 0.2183, 0.1149, 0.8298], ["H", "8f", 0.2264, 0.4265, 0.3271], ["H", "8f", 0.2511, 0.2423, 0.7069], ["Cd", "4e", 0, 0.4242, 0.25], ["C", "8f", 0.0338, 0.1154, 0.3172], ["C", "8f", 0.0672, 0.002, 0.8869], ["C", "8f", 0.1234, 0.2397, 0.4929], ["C", "8f", 0.1305, 0.0048, 0.5123], ["C", "8f", 0.161, 0.1279, 0.5675], ["C", "8f", 0.2297, 0.1407, 0.7004], ["I", "8f", 0.0973, 0.3875, 0.9529]], "relaxed_in": "r²SCAN+rVV10", "starting_structure": "a measured one from the Crystallography Open Database"}, "ground_state": {"method": "r²SCAN+rVV10", "program": "dft", "energy_above_hull_meV_per_atom": 145, "band_gap_eV": 2.55, "band_gap_with_spin_orbit_eV": 2.35, "magnetic_order": "none"}, "run_times": {"this_property": ["HSE06 single point with band energies (58 atoms, 18 k-points, bands at 6 k-points): 35 s on 32 vCPUs (AMD EPYC).", "HSE06 single point with band energies (58 atoms, 9 k-points, bands at 3 k-points): 34 s on 16 vCPUs (AMD EPYC).", "HSE06+SOC single point with band energies (58 atoms, 9 k-points, bands at 3 k-points): 2.5 min on 32 vCPUs (AMD EPYC).", "Together these used 1.8 vCPU-hours."]}}